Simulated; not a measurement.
{"reaction": "CrO2(OtBu)2 → CrO2(OH)(OtBu) + Me2C=CH2", "what": "Loss of an alkene from OtBu in bis(tert-butoxo)dioxochromium, in the gas", "ligands": {"OtBu": "tert-butoxo", "OH": "hydroxo"}, "about": "Each species is calculated as one uncharged molecule in vacuum, in its lowest form found, whatever its form in a real solid, liquid or vapour. Molecules are chosen to fill series, and some have never been made.", "series": ["Loss of an alkene from OtBu in MO2(OtBu)2, in the gas"], "method": {"program": "The DFT code, in Gaussian basis sets, with all electrons and scalar relativity (X2C).", "structures": "Shapes, conformers and spins were searched with the learned potential OrbMol-v2. The lowest few of each spin were then relaxed in PBE0-D3(BJ), which also gave the harmonic vibrations. That used x2c-TZVPPall on C and H, and the energies' basis on other atoms.", "energies": "Single points on those structures, each with a search for lower electronic states, in x2c-TZVPPall (quadruple zeta from K on) with added diffuse functions, and with no counterpoise correction. Open shells are unrestricted, and so is a singlet where that lowers it. Each species has the spin that is lowest in ωB97M-V, which is the main method. ωB97M(2) is a double hybrid.", "CCSD(T)": "On restricted Hartree–Fock orbitals, in x2c-TZVPPall, plus MP2's change on going to x2c-QZVPPall with added diffuse functions. Hf to Hg instead have cc-pwCVTZ-PP and cc-pwCVQZ-PP, with core potentials. The valence is correlated, with any shells just under it, and the rest is frozen. It isn't extrapolated to a complete basis.", "thermal_terms": "An ideal gas at 1 bar, of rigid rotors with PBE0-D3(BJ)'s unscaled harmonic vibrations. The entropy of modes under about 100 cm⁻¹ is damped by Grimme's formula. Only one conformer counts, so entropies and free energies of floppy molecules are rough. All the methods share these terms, and the spin–orbit shift.", "charges_and_bond_orders": "Intrinsic charges and spin populations come from the DFT code's own form of intrinsic atomic orbitals, and bond orders are Wiberg–Mayer indices in similar orbitals.", "spin_orbit_coupling": "Only degenerate radicals' first-order lowering is counted, from their PBE0 orbitals, or for a free atom from the DFT code's built-in PBE atom."}, "check_against_measurements": "This kind of step is unchecked, as the check had no such case. On 16 measured enthalpies of reductive elimination (of H2, CH4, SiH4 or a halogen, mostly from groups 13 and 14), ωB97M-V is off by a mean of 11 kJ/mol (3.7%), and passes the marks that were set beforehand.", "check_of_the_search": "Of 139 random reactions that were searched again, with 2.5 times the effort and other random starts, 0 of 263 species and 2 of 32 saddles came out over 4 kJ/mol lower. The largest fall in a barrier was 41 kJ/mol (13%). The reaction enthalpies moved by a mean of 0.1 kJ/mol (0.04%). That leaves out 1 whose repeat hadn't ended.", "products_less_reactants": {"enthalpy_at_298_K_kJ_per_mol": {"ωB97M-V": 80.1, "PBE0-D3(BJ)": 86.7, "r²SCAN-D4": 86.7, "ωB97M(2)": 89.7, "CCSD(T)": 87.7}, "agreement": "The 5 values agree on its sign. They span 10 kJ/mol, or 12% of ωB97M-V's.", "its_parts_kJ_per_mol": {"ωB97M-V electronic energy": 89.9, "spin–orbit shift": 0.0, "PBE0-D3(BJ) zero-point energy": -11.7, "heating to 298 K": 1.9}, "PBE0-D3(BJ)_entropy_at_298_K_J_per_mol_K": 194, "ωB97M-V_Gibbs_energy_at_1_bar_kJ_per_mol": {"298 K": 22, "500 K": -19, "700 K": -60}, "D3(BJ)_dispersion's_part_of_PBE0's_value_kJ_per_mol": 18.6}, "barrier": {"path": "One step, in the reactant's spin, in which a hydrogen moves from the alkyl group's second carbon to the ligand's donor atom, whose bond to that group breaks. No other mechanism was searched, and one may be faster.", "no_result": "The learned potential OrbMol-v2 found a saddle point, but neither PBE0-D3(BJ) nor ωB97M-V gave one from it that joins these reactants and products. That doesn't show that there is none."}, "species": [{"species": "CrO2(OtBu)2", "name": "bis(tert-butoxo)dioxochromium", "formula": "C8H18CrO4", "spin": "singlet", "starts_relaxed": {"by the learned potential": 32, "by DFT, until clearly higher": 2}, "in_PBE0-D3(BJ)": {"bonds_to_the_centre": [{"ligand": "O", "count": 2, "distances_Å": {"Cr–O": 1.554}, "bond_order": 1.79, "relaxed_force_constant_N_per_m": 845, "ligand's_intrinsic_charge_e": -0.49}, {"ligand": "OtBu", "count": 2, "distances_Å": {"Cr–O": 1.725}, "bond_order": 0.89, "relaxed_force_constant_N_per_m": 422, "ligand's_intrinsic_charge_e": -0.26}], "angles_degrees": {"O–Cr–O": [108, 109, 111]}, "centre's_charge_e": {"intrinsic": 1.5, "Bader": 2.19}, "dipole_moment_D": 3.49, "highest_filled_level_eV": -8.16, "orbital_gap_eV": 5.21, "zero_point_energy_kJ_per_mol": 682.1, "entropy_at_298_K_J_per_mol_K": 528, "strongest_harmonic_infrared_bands_[cm⁻¹,km/mol]": [[969, 481], [987, 106], [1092, 162], [1114, 224], [1196, 230]], "atoms_Å": "Cr 0.000 0.000 0.000; O -1.038 0.670 -0.943; O 1.382 -0.138 -0.697; C 2.278 2.014 1.655; C 1.232 1.141 2.325; C 1.799 -0.220 2.696; C 0.635 1.830 3.540; O 0.130 0.978 1.415; H 3.113 2.185 2.337; H 2.661 1.534 0.754; H 1.848 2.979 1.383; H 2.226 -0.715 1.823; H 1.020 -0.859 3.114; H 2.587 -0.103 3.441; H 1.411 2.014 4.286; H 0.191 2.785 3.256; H -0.139 1.207 3.990; C -1.662 -3.418 1.359; C -1.851 -2.101 0.624; C -2.678 -1.131 1.451; C -2.462 -2.320 -0.749; O -0.521 -1.582 0.449; H -2.628 -3.899 1.521; H -1.030 -4.089 0.778; H -1.191 -3.248 2.328; H -3.664 -1.555 1.647; H -2.813 -0.185 0.924; H -2.192 -0.932 2.407; H -3.461 -2.747 -0.649; H -1.846 -3.006 -1.332; H -2.544 -1.376 -1.289"}}, {"species": "CrO2(OH)(OtBu)", "name": "(tert-butoxo)(hydroxo)dioxochromium", "formula": "C4H10CrO4", "spin": "singlet", "starts_relaxed": {"by the learned potential": 32, "by DFT, until clearly higher": 3}, "in_PBE0-D3(BJ)": {"bonds_to_the_centre": [{"ligand": "O", "count": 2, "distances_Å": {"Cr–O": 1.549}, "bond_order": 1.83, "relaxed_force_constant_N_per_m": 868, "ligand's_intrinsic_charge_e": -0.47}, {"ligand": "OH", "count": 1, "distances_Å": {"Cr–O": 1.751}, "bond_order": 0.85, "relaxed_force_constant_N_per_m": 413, "ligand's_intrinsic_charge_e": -0.34}, {"ligand": "OtBu", "count": 1, "distances_Å": {"Cr–O": 1.716}, "bond_order": 0.93, "relaxed_force_constant_N_per_m": 440, "ligand's_intrinsic_charge_e": -0.24}], "angles_degrees": {"O–Cr–O": [108, 110, 111]}, "centre's_charge_e": {"intrinsic": 1.51, "Bader": 2.2}, "dipole_moment_D": 3.08, "highest_filled_level_eV": -8.68, "orbital_gap_eV": 5.44, "zero_point_energy_kJ_per_mol": 387.1, "entropy_at_298_K_J_per_mol_K": 433, "strongest_harmonic_infrared_bands_[cm⁻¹,km/mol]": [[758, 245], [976, 283], [1105, 136], [1130, 239], [3871, 181]], "atoms_Å": "Cr 0.000 0.000 0.000; O -1.383 -0.415 -0.560; O 1.095 -1.021 -0.403; O -0.058 0.057 1.749; H -0.939 0.195 2.109; C 1.344 3.643 -1.083; C 1.655 2.168 -0.892; C 2.588 1.954 0.288; C 2.210 1.552 -2.163; O 0.378 1.556 -0.617; H 0.913 4.063 -0.174; H 2.260 4.189 -1.317; H 0.637 3.781 -1.901; H 2.138 2.332 1.207; H 3.526 2.484 0.120; H 2.815 0.895 0.418; H 2.378 0.482 -2.033; H 3.164 2.019 -2.414; H 1.519 1.702 -2.992"}}, {"species": "Me2C=CH2", "name": "isobutene", "formula": "C4H8", "smiles": "C=C(C)C", "spin": "singlet"}], "run_times": ["search over shapes, conformers and spins, with the learned potential OrbMol-v2, 3 runs (12 to 31 atoms): 18 to 308 s each on 4 vCPUs (AMD EPYC, Intel Xeon).", "PBE0-D3(BJ) relaxations and vibrations, in the DFT code (31 atoms): 403 s on 16 vCPUs (AMD EPYC).", "single points in four functionals, with PBE0's charges and bond orders, in the DFT code (31 atoms): 223 s on 16 vCPUs (AMD EPYC).", "PBE0-D3(BJ) relaxations and vibrations, in the DFT code (19 atoms): 425 s on 8 vCPUs (AMD EPYC).", "single points in four functionals, with PBE0's charges and bond orders, in the DFT code (19 atoms): 206 s on 8 vCPUs (AMD EPYC).", "PBE0-D3(BJ) relaxations and vibrations, in the DFT code (12 atoms): 16 s on 4 vCPUs (AMD EPYC).", "single points in four functionals, with PBE0's charges and bond orders, in the DFT code (12 atoms): 53 s on 4 vCPUs (AMD EPYC).", "CCSD(T) in a triple-zeta basis, and MP2 in a quadruple-zeta one, in the DFT code (31 atoms): 121 s on one H200.", "CCSD(T) in a triple-zeta basis, and MP2 in a quadruple-zeta one, in the DFT code (19 atoms): 1,194 s on 16 vCPUs (AMD EPYC).", "CCSD(T) in a triple-zeta basis, and MP2 in a quadruple-zeta one, in the DFT code (12 atoms): 16 s on 8 vCPUs (AMD EPYC).", "search for the saddle point, with the learned potential OrbMol-v2 (31 atoms): 1,323 s on 4 vCPUs (AMD EPYC).", "PBE0-D3(BJ) saddle search and vibrations, in the DFT code (31 atoms): 1,455 s on 16 vCPUs (AMD EPYC).", "ωB97M-V saddle search, relaxations and vibrations, in the DFT code (31 atoms): 697 s on 32 vCPUs (AMD EPYC)."]}